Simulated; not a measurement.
{"formula": "BiCu3O2(SeO3)2Cl", "space_group": "Pmmn", "property": "the electronic and static permittivities, Born charges and optical vibrations at Γ", "method": {"name": "the dielectric response, starting from the crystal as relaxed in r²SCAN", "program": "our DFT code", "run_in": "r²SCAN, with HSE06's ε∞", "as_run": ["Our DFT code calculated the vibrations at Γ and the Born charges in r²SCAN, from the forces and the Berry phases with atoms moved, for the relaxed crystal, in its magnetic order. Perturbation theory here doesn't take that functional with spin, so the electronic permittivity is HSE06's, on the same structure. In our tests HSE06's electronic permittivity was 5% below the measured one in MnO, and 7 to 25% below PBEsol+U's in four oxides."], "by_quantity": ["birefringence: HSE06, on the structure from r²SCAN, of the electrons alone, at long wavelengths; in size", "electronic permittivity: HSE06, on the structure from r²SCAN", "refractive index: HSE06, on the structure from r²SCAN, of the electrons alone, at long wavelengths"], "in_general": "Perturbation theory gives the electronic permittivity and, except in most magnets, the Born charges. Where it can't take the ground state's functional, another stands in. Harmonic vibrations give the ions' part. Against measurements, r²SCAN's electronic permittivity was typically 5% off (HSE06's 2%), at worst 31% high or 66% low, and the top frequency 3%. Across 120 crystals, r²SCAN's static permittivity was typically 4% off below 20, and 21% above. Our DFT code gives the electrons' response and force constants. A repeat uses VASP. Our own scripts take slopes where runs give only forces or Berry phases, impose symmetry and sum rules, find the modes, and apply Gonze and Lee's formulas."}, "notes": ["Our DFT code calculated the vibrations at Γ and the Born charges in r²SCAN, from the forces and the Berry phases with atoms moved, for the relaxed crystal, in its magnetic order. Perturbation theory here doesn't take that functional with spin, so the electronic permittivity is HSE06's, on the same structure. In our tests HSE06's electronic permittivity was 5% below the measured one in MnO, and 7 to 25% below PBEsol+U's in four oxides."], "caution": "Some of these results are doubtful; see the notes after them.", "structure": {"origin_choice": 2, "cell": {"a": 6.323, "b": 9.664, "c": 7.272}, "sites": [["Bi", "2a", 0.25, 0.25, 0.2438], ["Cu", "2a", 0.25, 0.25, 0.794], ["Cu", "4c", 0, 0, 0], ["Se", "4e", 0.25, 0.5558, 0.6102], ["Cl", "2b", 0.25, 0.75, 0.1432], ["O", "4e", 0.25, 0.1138, 0.9906], ["O", "4e", 0.25, 0.118, 0.5901], ["O", "8g", 0.0395, 0.5823, 0.755]], "relaxed_in": "r²SCAN", "starting_structure": "a measured one from the Crystallography Open Database"}, "values": {"electronic_permittivity": "3.92 (in HSE06, on the structure from r²SCAN)", "static_permittivity": null, "refractive_index": "1.979 (in HSE06, on the structure from r²SCAN)", "birefringence": "0.099 (in HSE06, on the structure from r²SCAN)", "lowest_optical_vibration_at_Γ_in_cm⁻¹": "-27 (in r²SCAN)", "highest_vibration_at_Γ_without_the_longitudinal_shift_in_cm⁻¹": "836 (in r²SCAN)", "highest_vibration_at_Γ_with_the_longitudinal_shift_in_cm⁻¹": 836}, "notes_on_the_results": {"notes": ["Electronic permittivity ε∞, with the ions held: 4.05 along a, 4.03 along b and 3.66 along c, with a mean of 3.92. Well below the gap and above the vibrations, the mean gives a refractive index of 1.979, and the birefringence is 0.099. Light that passes straight through the layers has indices of 2.009 and 2.013, which differ by 0.004.", "Born charges in e, as means over directions, with their range over an element's sites: Bi +4.87, Cu +1.77, Se +2.76, Cl −1.49, O −1.83 to −1.70.", "The static permittivity is too unsure to count as a result. A vibration at Γ is imaginary, at 27i cm⁻¹, so in r²SCAN the crystal would distort, unless zero-point motion or heat holds it. The ions' response holds only at a minimum. Moving the atoms along the vibration at 27i cm⁻¹ would lower the space group to Pmn2_1. From the electrons and the real vibrations alone, the static permittivity would be 11.5 along a, 9.91 along b and 8.23 along c, with a mean of 9.89.", "Optical vibrations at Γ, without the longitudinal shift, run from 27i to 836 cm⁻¹, and number 87. Other imaginary ones lie at 10i cm⁻¹. The lowest one's kinetic energy is 75% Cl and 24% Cu, and the highest one's 89% O and 11% Se. With the field that a long polar wave brings, the highest frequency in any direction is 836 cm⁻¹.", "By site, the lowest vibration's kinetic energy is 75% Cl, 14% Cu2 and 10% Cu1.", "For comparison, the crystal was relaxed again and calculated wholly in PBEsol, with a U of 7 eV on Cu. Its volume there is 0.4% smaller. That gives a mean electronic permittivity of 4.87 and no firm static one, with the lowest vibration at 69i cm⁻¹."], "on_the_method": {"caveats": ["The static permittivity is too unsure to count as a result. A vibration at Γ is imaginary, at 27i cm⁻¹, so in r²SCAN the crystal would distort, unless zero-point motion or heat holds it.", "Other imaginary ones lie at 10i cm⁻¹."]}}, "run_times": {"this_calculation": ["Our DFT code, r²SCAN finite-difference Γ-point phonons with their ground state, 2 runs (30 atoms, spin-polarised): 23 min (72 k-points) and 1.8 h (200 k-points) on 16 vCPUs.", "Our DFT code, r²SCAN single point with Berry-phase polarisation, 31 runs (30 atoms, 120 k-points, spin-polarised): 2.5 to 13 min each on 16 vCPUs, summing to 3.3 h.", "Our DFT code, HSE06 single point (30 atoms, 24 k-points, spin-polarised): 2.1 min on 16 vCPUs (AMD EPYC).", "Our DFT code, HSE06 DFPT permittivity and Born charges with their ground state (30 atoms, 24 k-points, spin-polarised): 49 min on 32 vCPUs (Intel Xeon).", "Our DFT code, PBEsol+U single point, 2 runs (30 atoms, 24 k-points, spin-polarised): 23 to 26 s each on 4 vCPUs (AMD EPYC).", "Our DFT code, PBEsol+U search for the lowest filling of the orbitals (30 atoms, 8 k-points, spin-polarised, light settings): 1.8 min on 4 vCPUs (AMD EPYC).", "Our DFT code, PBEsol+U relaxation, 2 runs (30 atoms, spin-polarised): 18 s (24 k-points, 7 steps) and 30 s (90 k-points, 2 steps) on 16 vCPUs.", "Our DFT code, PBEsol+U single point with band energies, 3 runs (30 atoms, 90 k-points, spin-polarised): from 29 s (bands at 7 k-points) to 50 s (bands at 8 k-points) on 16 vCPUs (Intel Xeon), summing to 2.0 min.", "Our DFT code, PBEsol+U DFPT Γ-point phonons, permittivity and Born charges with their ground state (30 atoms, 36 k-points, 144-point k-mesh for the field's response in a reduced basis, spin-polarised): 54 min on 16 vCPUs (Intel Xeon).", "Together these used 130 vCPU-hours."]}}